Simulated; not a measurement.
{"formula": "Cs4PuBr6", "space_group": "Cmce", "property": "electric field gradients and quadrupole couplings", "method": {"name": "r²SCAN+U (U = 1 eV on Pu)", "program": "dft", "known_error": "In our tests on 74 crystals, none a known magnet or with a U, 83 quadrupole couplings lay typically 10% from the measured ones, but small ones can be far off, and in four salts with nearly degenerate d orbitals Fe's Mössbauer splittings were mostly 1.6 to 3 times too large."}, "notes": ["The gradients are for atoms at rest. Vzz is the tensor's principal value of largest size. A coupling is the size of eQVzz/h, for the isotope's tabulated quadrupole moment Q (Stone, IAEA, INDC(NDS)-0833, 2021). A site's number counts its element's sites in the structure's order.", "Spin–orbit coupling is left out, which can move the gradients at and beside Pu. In our tests it moved some heavy elements' by next to nothing, and Bi's in Bi₂Se₃ by over half.", "The gradients are those of the magnetic state, whose order, uneven filling of the orbitals or slight distortion can give a site a gradient or an asymmetry that the structure's symmetry forbids. Where it makes a site's atoms differ, the largest is given. An NQR line leaves out the hyperfine field of that order, which would split it.", "The remaining notes are on the crystal's structure and ground state.", "In our tests, r²SCAN+U put plutonium's dihalides, Pu₂Cl₅ and Pu₂Br₅ 40 to 110 meV per atom below mixtures of the metal and the trihalide. That is doubtful, since a study of the phase diagram of Pu and PuCl₃ found no lower chloride (Los Alamos report LADC-5728).", "The ground state's two gaps alone don't show whether spin–orbit coupling has inverted the bands.", "With spin–orbit coupling a gap in r²SCAN+U is usually too narrow, unless the bands are inverted, so it needn't be nearer the real one than the gap without.", "r²SCAN+U can choose the wrong magnetic order, or give one to a crystal that really has none."], "caution": "Some of these results are doubtful; see the notes after them.", "structure": {"cell": {"a": 14.474, "b": 13.368, "c": 9.982}, "sites": [["Cs", "8e", 0.25, 0.1086, 0.25], ["Cs", "8f", 0, 0.1817, 0.6181], ["Pu", "4a", 0, 0, 0], ["Br", "8f", 0, 0.0782, 0.2863], ["Br", "16g", 0.1503, 0.1452, 0.9148]], "relaxed_in": "r²SCAN+U (U = 1 eV on Pu)", "starting_structure": "a calculated one from the Alexandria database"}, "values": {"sites": {"Cs1": {"Vzz_1e21_V_per_m2": -4.26, "asymmetry": 0.28, "isotope": "133Cs", "quadrupole_coupling_size_MHz": 0.353, "highest_NQR_line_MHz": 0.075}, "Cs2": {"Vzz_1e21_V_per_m2": 6.25, "asymmetry": 0.6, "isotope": "133Cs", "quadrupole_coupling_size_MHz": 0.519, "highest_NQR_line_MHz": 0.107}, "Pu": {"Vzz_1e21_V_per_m2": null}, "Br1": {"Vzz_1e21_V_per_m2": 4.0, "asymmetry": 0.26, "Vzz_axis": "at 13° to its shortest bond (to Pu)", "isotope": "79Br", "quadrupole_coupling_size_MHz": 29.9, "highest_NQR_line_MHz": 15.1}, "Br2": {"Vzz_1e21_V_per_m2": 3.39, "asymmetry": 0.26, "Vzz_axis": "towards a neighbouring Pu", "isotope": "79Br", "quadrupole_coupling_size_MHz": 25.3, "highest_NQR_line_MHz": 12.8}}}, "ground_state": {"method": "r²SCAN+U", "program": "dft", "energy_above_hull_meV_per_atom": 0, "magnetic_order": "ferromagnetic", "kind_of_order_is_decided_in_this_method": false}, "notes_on_the_results": {"notes": ["In 10²¹ V/m², Vzz comes out as +3.84 (asymmetry 0.83) at Pu. That isn't given as a value, since the f shell may be partly filled, and this calculation can't be relied on for which of its orbitals are filled.", "By Löwdin's projections, Br1's p orbital along the axis of Vzz holds 1.78 electrons, and the two across it 1.81 each on average; Br2's p orbital along the axis of Vzz holds 1.80 electrons, and the two across it 1.82 each on average. These counts move charge from anions to cations, so they compare only between sites with like neighbours, and to about 0.03 electron. In our tests an imbalance of under 0.2 electron followed the gradient poorly.", "Where the asymmetry is near 1, Vzz's sign and axis say little.", "The remaining notes are on the crystal's structure and ground state.", "The crystal's relaxation moved far from the starting structure.", "The crystal's relaxation began in space group P4/mnc with 22 atoms in the primitive cell, and didn't keep that symmetry.", "The lowest calculated mixture of competing phases rests on the fitted energy of Pu, with which that metal's compounds can be off by 1 eV for each of its atoms. Alloys and other metal-rich compounds of Pu are left out in r²SCAN+U, and one of them might lower the mixture.", "The ground state's moments on plutonium are the spins alone, without the orbital moments that spin–orbit coupling brings. The real moments on plutonium, and their order, may be quite different, or they may vanish.", "The magnetic order is undecided, since the lowest states are too close to rank with confidence. The spins lie 8.3 Å or more apart and hardly couple, so they would be paramagnetic at all but the lowest temperatures.", "The gap depends on the order: in r²SCAN+U and on the same k-points, another state, with opposed spins and no net moment, has a gap that is 0.06 eV wider.", "The electrons with a U may settle in several states, and this is the lowest that a search found in this cell. An order of f orbitals can distort a crystal far more here than it really does."]}, "run_times": {"this_property": ["r²SCAN+U single point with electric field gradients (22 atoms, 54 k-points, spin-polarised): 94 s on 16 vCPUs (Intel Xeon).", "r²SCAN+U single point (22 atoms, 54 k-points, spin-polarised): 91 s on 16 vCPUs (Intel Xeon).", "Together these used 49 vCPU-minutes."]}}